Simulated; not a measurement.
{"series": "Ta through monolayer h-BN with a single B vacancy, under biaxial tension", "what_changes": "the strain", "about": "These values are gathered from the members' own records, and the series may have further members that aren't given here. A pair of members is compared in the methods that have both. The methods disagree on it if two put it in opposite orders, each by more than any stated margin, and it's otherwise too close to tell if one is within that margin. Signs are counted likewise. A percentage is null where the mean size is within the margin. Agreement between methods doesn't show that they're right.", "quantities": [{"quantity": "the barrier for one neutral atom to pass through, from where it lands on the upper face (0 where it falls into the opening; a low one can hide a deep trap, as it leaves out the energy to get away), in eV", "methods_and_checks": ["Plane-wave PAW DFT in our DFT code, on a neutral, free-standing sheet. r²SCAN+rVV10 (in TaS₂ and NbS₂, rev-vdW-DF2) relaxed the minima and paths, which the learned potential PET-MAD-S 1.6 proposed, and the other functionals are single points at its structures. The barriers are unchecked, as we found no measured one for a metal's passage through a known opening. Against related measurements, mostly on supported sheets or bulk crystals, r²SCAN+rVV10 missed two of our marks. Taking a top under the free atom's energy plus 0.3 eV as passable, it gave 4 of 5 reported outcomes (3 of them inferred with DFT's help), but not the only one that was blocked, Au at bilayer silica. For K on graphene it gave a binding 46% (0.46 eV) stronger, and a height just over 7% lower, than those on graphite, against marks of 25% and 7%. It met our marks on 6 bond lengths in graphene's holes (1.2% off on average; 4 are EXAFS fits of N-doped carbon powders) and on adatoms' sites and magnetism (5 of 6 right, but not Co's site). The search can miss a lower path or minimum. A second one, with other random starts and twice the effort, moved 5 of 58 random cases' barriers by over 0.1 eV: one down by 0.4 eV (53%), and four up by 8 to 14%. Another learned potential led DFT to a barrier over 0.1 eV lower in 2 of 27 (by 4 to 5%), and to such a deeper minimum in 1 of 28 (by 7% of its binding). Cells about twice as large moved 10 barriers by 0.05 eV on average (1.5% of their mean, but 45% of the smallest), and their binding energies by up to 7%, though the cases that depend most on the k-mesh weren't among them. In 4 cases VASP, on the same structures, differed by up to 0.02 eV in the barrier (at most 8%) and up to 0.13 eV in the binding energy (29% of that one)."], "members": [{"member": "0%", "note": "In r²SCAN+rVV10 the cell's moment is 2 μB at the upper landing and 0 at the top, so the barrier assumes that the spin changes freely on the way. In r²SCAN+rVV10 the opening holds the atom 11.1 eV more tightly than the perfect sheet does, so getting away costs more than passing.", "r²SCAN+rVV10": 1.22, "HSE06+rVV10": 1.21, "rev-vdW-DF2": 1.16, "RPBE": 1.47}, {"member": "2%", "note": "In r²SCAN+rVV10 the cell's moment is 2 μB at the upper landing and 0 at the top, so the barrier assumes that the spin changes freely on the way. In r²SCAN+rVV10 the opening holds the atom 11.0 eV more tightly than the perfect sheet does, so getting away costs more than passing.", "r²SCAN+rVV10": 0.68, "HSE06+rVV10": 0.64, "rev-vdW-DF2": 0.56, "RPBE": 0.81}, {"member": "4%", "note": "In r²SCAN+rVV10 the cell's moment is 2 μB at the upper landing and 0 at the top, so the barrier assumes that the spin changes freely on the way. In r²SCAN+rVV10 the opening holds the atom 11.0 eV more tightly than the perfect sheet does, so getting away costs more than passing.", "r²SCAN+rVV10": 0.24, "HSE06+rVV10": 0.15, "rev-vdW-DF2": 0.15, "RPBE": 0.47}, {"member": "6%", "note": "In r²SCAN+rVV10 the opening holds the atom 11.3 eV more tightly than the perfect sheet does, so getting away costs more than passing.", "r²SCAN+rVV10": 0.03, "HSE06+rVV10": 0.01, "rev-vdW-DF2": 0.05, "RPBE": 0.08}], "agreement": {"margin": 0.1, "all methods": {"on_each_member's_sign": {"agree": 3, "disagree": 0, "too_close_to_tell": 1}, "on_each_pair's_order": {"agree": 5, "disagree": 0, "too_close_to_tell": 1}}, "HSE06+rVV10 against r²SCAN+rVV10": {"on_each_member's_sign": {"agree": 3, "disagree": 0, "too_close_to_tell": 1}, "on_each_pair's_order": {"agree": 6, "disagree": 0}, "mean_difference": -0.04, "mean_absolute_difference_as_percent_of_the_mean_size": 7.4, "mean_absolute_difference_in_changes_between_members_as_percent_of_their_mean_size": 6.5}, "rev-vdW-DF2 against r²SCAN+rVV10": {"on_each_member's_sign": {"agree": 3, "disagree": 0, "too_close_to_tell": 1}, "on_each_pair's_order": {"agree": 5, "disagree": 0, "too_close_to_tell": 1}, "mean_difference": -0.0625, "mean_absolute_difference_as_percent_of_the_mean_size": 13.4, "mean_absolute_difference_in_changes_between_members_as_percent_of_their_mean_size": 11.2}, "RPBE against r²SCAN+rVV10": {"on_each_member's_sign": {"agree": 3, "disagree": 0, "too_close_to_tell": 1}, "on_each_pair's_order": {"agree": 6, "disagree": 0}, "mean_difference": 0.165, "mean_absolute_difference_as_percent_of_the_mean_size": 30.4, "mean_absolute_difference_in_changes_between_members_as_percent_of_their_mean_size": 17.5}}}, {"quantity": "the atom's binding energy in the deepest minimum that was found at the opening with the sheet's atoms in their places, from the free atom (positive where it binds), in eV", "methods_and_checks": ["Plane-wave PAW DFT in our DFT code, on a neutral, free-standing sheet. r²SCAN+rVV10 (in TaS₂ and NbS₂, rev-vdW-DF2) relaxed the minima and paths, which the learned potential PET-MAD-S 1.6 proposed, and the other functionals are single points at its structures. The barriers are unchecked, as we found no measured one for a metal's passage through a known opening. Against related measurements, mostly on supported sheets or bulk crystals, r²SCAN+rVV10 missed two of our marks. Taking a top under the free atom's energy plus 0.3 eV as passable, it gave 4 of 5 reported outcomes (3 of them inferred with DFT's help), but not the only one that was blocked, Au at bilayer silica. For K on graphene it gave a binding 46% (0.46 eV) stronger, and a height just over 7% lower, than those on graphite, against marks of 25% and 7%. It met our marks on 6 bond lengths in graphene's holes (1.2% off on average; 4 are EXAFS fits of N-doped carbon powders) and on adatoms' sites and magnetism (5 of 6 right, but not Co's site). The search can miss a lower path or minimum. A second one, with other random starts and twice the effort, moved 5 of 58 random cases' barriers by over 0.1 eV: one down by 0.4 eV (53%), and four up by 8 to 14%. Another learned potential led DFT to a barrier over 0.1 eV lower in 2 of 27 (by 4 to 5%), and to such a deeper minimum in 1 of 28 (by 7% of its binding). Cells about twice as large moved 10 barriers by 0.05 eV on average (1.5% of their mean, but 45% of the smallest), and their binding energies by up to 7%, though the cases that depend most on the k-mesh weren't among them. In 4 cases VASP, on the same structures, differed by up to 0.02 eV in the barrier (at most 8%) and up to 0.13 eV in the binding energy (29% of that one)."], "members": [{"member": "0%", "r²SCAN+rVV10": 11.85, "HSE06+rVV10": 12.05, "rev-vdW-DF2": 11.76, "RPBE": 10.98}, {"member": "2%", "r²SCAN+rVV10": 11.91, "HSE06+rVV10": 12.12, "rev-vdW-DF2": 11.83, "RPBE": 10.87}, {"member": "4%", "r²SCAN+rVV10": 12.15, "HSE06+rVV10": 12.34, "rev-vdW-DF2": 12.09, "RPBE": 11.07}, {"member": "6%", "r²SCAN+rVV10": 12.65, "HSE06+rVV10": 12.87, "rev-vdW-DF2": 12.73, "RPBE": 11.45}], "agreement": {"margin": 0.1, "all methods": {"on_each_member's_sign": {"agree": 4, "disagree": 0}, "on_each_pair's_order": {"agree": 4, "disagree": 0, "too_close_to_tell": 2}}, "HSE06+rVV10 against r²SCAN+rVV10": {"on_each_member's_sign": {"agree": 4, "disagree": 0}, "on_each_pair's_order": {"agree": 5, "disagree": 0, "too_close_to_tell": 1}, "mean_difference": 0.205, "mean_absolute_difference_as_percent_of_the_mean_size": 1.7, "mean_absolute_difference_in_changes_between_members_as_percent_of_their_mean_size": 3.8}, "rev-vdW-DF2 against r²SCAN+rVV10": {"on_each_member's_sign": {"agree": 4, "disagree": 0}, "on_each_pair's_order": {"agree": 5, "disagree": 0, "too_close_to_tell": 1}, "mean_difference": -0.0375, "mean_absolute_difference_as_percent_of_the_mean_size": 0.6, "mean_absolute_difference_in_changes_between_members_as_percent_of_their_mean_size": 20.1}, "RPBE against r²SCAN+rVV10": {"on_each_member's_sign": {"agree": 4, "disagree": 0}, "on_each_pair's_order": {"agree": 4, "disagree": 0, "too_close_to_tell": 2}, "mean_difference": -1.05, "mean_absolute_difference_as_percent_of_the_mean_size": 8.6, "mean_absolute_difference_in_changes_between_members_as_percent_of_their_mean_size": 39.0}}}]}